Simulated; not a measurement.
{"formula": "Si(CN2)2", "space_group": "Pn-3m", "property": "core-level shift in X-ray photoemission", "of": {"line": "Si 2p", "reference": "silicon, in space group 227"}, "method": {"name": "r²SCAN without spin–orbit coupling, with a core electron taken out of one atom in a supercell of 28 atoms, and the valence electrons relaxed (ΔSCF). Our own script subtracts the reference crystal's result", "program": "VASP 6.6.1, with our DFT code and pydefect 0.10.1 for a charged supercell's images", "known_error": "In our tests on 31 lines of mostly covalent crystals with a gap and no oxygen or halogen, it missed the measured shifts by 0.3 eV on average, usually too high, and by about 0.9 in diamond, AlN and ZnS, while in ionic oxides most shifts were about 1 eV too high."}, "notes": ["The hole leaves the supercell charged. The screening part includes a correction of +1.00 eV for its periodic images, with the electrons' permittivity of 2.5 that our DFT code gives in r²SCAN.", "Counted from the valence band's top, as the known error's measurements of such crystals are too, a shift tells as much of that top as of the atom's charge. Counted from the Fermi level, as most spectra are, the line would lie higher by up to that top's real distance from the conduction band. The top is r²SCAN's, whose error differs between kinds of state, so a small shift between two crystals with unlike tops may be the functional's.", "The reference is counted from its valence band's top, so the shift is higher than it would be from its Fermi level, by up to its gap. The reference's hole is corrected for its periodic images, and that is subtracted with it.", "A positive shift is a higher binding energy than the reference's. The initial-state part is from the level's depth in the ground state, and the screening part is positive where the hole is screened less well than in the reference. Satellites, vibrations and surfaces are left out.", "The level's depth is from the crystal's own cell, and the screening part from two runs of the supercell with the same settings, with the hole and without. There the hole's atom is a species of its own, and the others may have softer PAW files.", "The reference was calculated at its measured structure.", "The remaining notes are on the crystal's structure and ground state.", "The gap in r²SCAN is typically 20 to 30% too narrow, by our tests."], "structure": {"origin_choice": 2, "cell": {"a": 6.641}, "sites": [["Si", "2a", 0.25, 0.25, 0.25], ["C", "4b", 0, 0, 0], ["N", "8e", 0.1043, 0.1043, 0.1043]], "relaxed_in": "r²SCAN", "starting_structure": "a calculated one from the Materials Project"}, "values": {"binding_energy_from_the_valence_band_top_eV": 101.53, "binding_energy_shift_eV": 2.74, "initial_state_part_eV": 0.3, "screening_part_eV": 2.44, "counted_from": "the valence band's top", "reference_counted_from": "the valence band's top"}, "ground_state": {"method": "r²SCAN", "program": "our DFT code", "energy_above_hull_meV_per_atom": 222, "magnetic_order": "none"}, "run_times": {"this_property": ["Our DFT code, r²SCAN DFPT permittivity and Born charges with their ground state, 2 runs (further k-points of its own for the field's response): 3 s (2 atoms, 9×9×9 k-mesh) and 12 s (14 atoms, 32 k-points) on 4 vCPUs (AMD EPYC).", "pydefect, image-charge correction, 2 runs: 1 to 2 s each on 4 vCPUs.", "Its runs, timed or not, include those on its reference."]}}